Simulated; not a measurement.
{"formula": "La4Cd3In", "space_group": "R-3m", "property": "plasma frequency and Fermi velocity", "method": {"name": "r²SCAN", "program": "The DFT code and BoltzTraP2 26.3.1", "known_error": "In our tests on 28 metals, its plasma frequencies missed the measured ones by 13% in the median and were mostly too high, most of all in the magnets Fe and FeSn, at 1.7 and 2.6 times the measured."}, "notes": ["BoltzTraP2 interpolated the bands from 1794 irreducible k-points. The sums over the Fermi surface are at 300 K, without spin–orbit coupling. The plasma frequency is Drude's, unscreened. All electrons are taken to have one mean free path λ, which isn't calculated. Correlations that make electrons heavier are left out.", "These are the figures of the magnetic order that is given, and can change much with that order."], "caution": "The crystal's structure or ground state is in some doubt; see the notes after the results.", "values": {"plasma_frequency_eV": 3.12, "rms_fermi_velocity_1e5_m_per_s": 3.44, "resistivity_times_mean_free_path_1e-16_ohm_m2": 20.4, "lowest_plasma_frequency_eV": 3.06, "highest_plasma_frequency_eV": 3.23, "resistivity_times_mean_free_path_along_best_axis_1e-16_ohm_m2": 19.0, "resistivity_times_mean_free_path_along_worst_axis_1e-16_ohm_m2": 21.2, "spin_polarisation_of_current_percent": -14}, "structure": {"cell": {"a": 5.574, "c": 27.315}, "sites": [["La", "6c", 0, 0, 0.1246], ["La", "6c", 0, 0, 0.3746], ["Cd", "3a", 0, 0, 0], ["Cd", "6c", 0, 0, 0.251], ["In", "3b", 0, 0, 0.5]], "relaxed_in": "r²SCAN", "starting_structure": "a calculated one from the Alexandria database"}, "ground_state": {"method": "r²SCAN", "program": "dft", "energy_above_hull_meV_per_atom": 5, "magnetic_order": "ferromagnetic", "kind_of_order_is_decided_in_this_method": false}, "notes_on_the_results": {"notes": ["The plasma frequency is 3.06 eV in the ab plane and 3.23 along c, with a root mean square of 3.12.", "The resistivity times λ is 21.2 × 10⁻¹⁶ Ω m² in the ab plane and 19.0 along c, with a harmonic mean of 20.4.", "The mean plasma frequency is 2.04 eV for the majority spin and 2.36 eV for the minority spin, which add in squares. In these sums the two spins have 0.59 and 0.37 states per eV and atom, with root-mean-square velocities of 2.87 and 4.19 × 10⁵ m/s. With one relaxation time, the current's spin polarisation is 14%, in favour of the minority spin.", "The remaining notes are on the crystal's structure and ground state.", "DFT often gives a metal weak moments that the real one lacks, so this one's may not be real."]}, "run_times": {"this_property": ["r²SCAN single point with band energies, 10 runs (8 atoms, 392 k-points, spin-polarised): from 25 s (bands at 98 k-points) to 1.8 min (bands at 897 k-points) on 16 vCPUs (Intel Xeon), summing to 10 min.", "BoltzTraP2, band interpolation and Boltzmann transport, 5 runs (8 atoms): from 7 s (14 bands, 266 irreducible k-points) to 23 s (14 bands, 1,794 irreducible k-points) on 4 vCPUs (AMD EPYC), summing to 58 s.", "Together these used 2.8 vCPU-hours."]}}